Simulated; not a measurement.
{"material": "amorphous SiO₂/largely crystalline HfO₂ with an oxide layer of 75% Lu and 25% Ti", "family": "dipole layers between amorphous silica and largely crystalline hafnia", "design": {"dopant": "Lu", "codopant": "Ti", "share": 25}, "added_cations_1e14_per_cm2": {"Lu": 5.44, "Ti": 1.81}, "method": "Learned potentials made this structure. NEP89 quenched the two films, and PET-MAD relaxed them, and then, with every mass set to 25 u, melted the middle of the stack at 5000 K, held it at 3200 K for 4.5 ps, cooled it to 1400 K in 9 ps and then to 100 K, and relaxed it. r²SCAN at 500 eV (PAW, Γ point, dipole correction) then relaxed it for up to 12 steps, towards 0.12 eV/Å. Atoms tagged 0 stayed where the potentials put them, and those tagged 2 moved as one body. The undoped stacks' and crystalline oxides' values were calculated beforehand in the DFT code, with the same PAW files. A threshold shift is the vacuum step of a blank, which is the same stack with a layer of HfO₂, less this stack's.", "check_against_measurements": "This method missed its check: for six elements, differences between mean shifts were 0.32 V off, where 0.25 was allowed and predicting no change gives 0.44. That supports a large change's direction, and not its size. The other quantities are unchecked. No measured shift was compared for Lu. Measured with Ti alone, in other stacks: about +0.25 V for 1 nm of its oxide (Maeng et al., Applied Physics Letters 96, 082905, 2010).", "limits": "There is no silicon channel, gate metal or fixed charge, and the layer was put at the interface by hand. The potentials have no explicit long-range electrostatics. PET-MAD's energies favour large dipoles more than r²SCAN's do, so it probably exaggerates differences between layers. The slab's free faces can set its gap. The melt's height is fixed by an assumed volume for each oxide, which the added thickness mostly repeats.", "note": "This is one small glass. Its step scatters from glass to glass by 0.6 to 1.2 V, depending on the layer, so only the mean of many is a prediction. A state's shares are as the DFT code divides it among the atoms, and another division would give other shares.", "zero_of_the_shifts": "The blank only adds HfO₂ to HfO₂, which should shift nothing, yet its vacuum step lies 0.26 ± 0.05 V from that of the stack with no layer, for an unknown cause. So the zero of these shifts is unsure by about that much, and those from the blank were mostly more negative than the measured ones. This layer's mean shift is negative from the blank and positive from the stack with no layer, so the calculation doesn't show which way it moves a threshold.", "threshold_shift_of_all_cells_V": {"mean": -0.221, "standard_error": 0.071, "cells": 128, "mean_from_the_stack_with_no_layer": 0.044}, "r2SCAN": {"vacuum_step_hafnia_less_silica_eV": 0.006, "slab_gap_eV": 3.19, "highest_filled_state_shares": {"Si": 0.0, "O": 0.96, "Hf": 0.04, "Lu": 0.0, "Ti": 0.0}, "lowest_empty_state_shares": {"Si": 0.01, "O": 0.19, "Hf": 0.02, "Lu": 0.01, "Ti": 0.77}, "threshold_shift_V": -0.402, "largest_force_left_eV_per_angstrom": 0.054, "dopants": {"Lu": {"effective_coordination_number": 5.43, "oxygen_bond_angstrom": 2.224, "share_of_its_oxygens_on_Si": 0.5, "share_of_its_oxygens_on_Hf": 0.54}, "Ti": {"effective_coordination_number": 3.88, "oxygen_bond_angstrom": 1.843, "share_of_its_oxygens_on_Si": 0.43, "share_of_its_oxygens_on_Hf": 0.43}}, "Si_O_Si_bridges": 41, "oxygens_on_one_Si": 14, "O_O_bonds": 0}, "structure_from_the_learned_potentials": {"cell_angstrom": [10.5, 10.5, 30.0], "elements": "Si O O Si Si Si Si O O Si Si O Si O O O O O O Si O O Si O O O O Si O Si O Si O O O O O O Si O O O Si O Si O Si Si O Si O Si Si O O Si O O O O O O O Si O Si O O O O O O O O O O Hf O O O O O O Hf Hf O Hf Hf Hf Hf O Hf O O Hf Hf Hf O O O O O O Hf Hf O O O O O O O Hf O O Hf O O O O O Hf O Hf O O O O O O O Hf O Hf O Hf Hf O O O Hf O Hf Hf Lu O O O O Lu O O O Ti Lu O Ti O Lu O O O Lu O Lu", "tags": "111001111100101010001101100110101000101010111000011100101001101101110101111211211211111112111211211121221121112122111221211122121221121121112211111111111111111111111", "positions_angstrom": [[0.638, 0.391, 11.063], [4.861, 4.229, 10.693], [2.931, 3.749, 12.436], [3.596, 3.694, 6.653], [5.059, 10.08, 8.473], [8.743, 4.426, 11.632], [2.222, 5.208, 12.708], [7.486, 0.795, 11.045], [8.676, 10.278, 13.141], [10.17, 9.929, 13.627], [6.963, 6.134, 8.24], [6.933, 4.547, 8.531], [7.52, 10.017, 12.036], [4.485, 0.013, 5.262], [8.752, 3.976, 13.186], [4.47, 0.942, 7.777], [0.639, 9.704, 12.29], [0.477, 1.61, 7.92], [4.698, 9.013, 7.325], [1.615, 8.083, 7.112], [5.318, 3.191, 13.232], [10.389, 5.934, 9.337], [4.222, 6.594, 6.606], [10.259, 4.123, 11.2], [7.763, 3.394, 10.919], [10.227, 4.294, 7.262], [6.672, 10.283, 8.639], [5.487, 9.714, 14.343], [4.144, 1.655, 11.438], [5.058, 1.201, 6.26], [8.416, 5.969, 11.402], [3.952, 9.093, 5.861], [6.156, 9.906, 12.877], [4.401, 7.62, 5.325], [2.312, 8.982, 5.903], [0.42, 6.954, 7.039], [10.244, 8.495, 14.335], [8.428, 6.353, 7.538], [5.413, 3.819, 9.17], [5.656, 6.439, 7.348], [10.129, 0.052, 9.814], [4.059, 3.789, 8.2], [3.565, 0.182, 11.061], [0.293, 1.676, 11.929], [7.35, 2.085, 10.095], [4.502, 2.638, 5.809], [7.608, 0.792, 7.74], [0.862, 3.185, 7.737], [8.03, 2.126, 8.612], [7.224, 7.081, 11.206], [3.144, 6.404, 13.284], [0.768, 4.881, 10.19], [9.959, 5.845, 7.778], [2.048, 3.235, 6.637], [7.812, 8.604, 11.312], [10.395, 0.1, 8.174], [6.767, 6.948, 9.639], [1.39, 3.783, 9.164], [3.802, 5.15, 6.004], [4.461, 9.897, 9.941], [2.101, 0.402, 10.386], [8.996, 0.065, 7.311], [1.132, 4.842, 13.834], [4.37, 3.18, 11.895], [0.916, 9.347, 7.913], [8.521, 4.352, 14.741], [5.838, 2.307, 9.562], [3.42, 9.758, 12.333], [6.688, 1.162, 6.424], [1.753, 5.676, 11.201], [2.917, 7.122, 7.521], [6.205, 6.781, 12.402], [9.11, 7.589, 20.866], [3.436, 5.659, 19.844], [9.174, 10.136, 19.971], [6.725, 0.284, 24.738], [6.171, 5.058, 16.908], [1.575, 8.281, 20.496], [8.655, 6.06, 23.097], [0.852, 3.559, 17.245], [5.028, 2.744, 16.454], [9.919, 4.02, 22.356], [1.429, 3.589, 20.206], [1.296, 2.264, 18.696], [8.056, 3.396, 19.183], [8.317, 4.962, 17.738], [2.662, 9.749, 19.418], [5.037, 6.934, 20.274], [0.198, 2.415, 21.507], [5.253, 5.861, 23.607], [6.965, 4.215, 15.195], [5.555, 2.333, 21.862], [6.055, 3.849, 18.558], [3.566, 9.452, 23.565], [7.067, 10.268, 19.944], [10.283, 5.957, 21.671], [7.592, 7.639, 22.391], [3.84, 10.435, 20.817], [9.438, 7.441, 17.381], [3.178, 3.206, 18.156], [6.637, 4.862, 24.581], [4.793, 0.645, 14.732], [0.357, 7.561, 22.861], [5.485, 9.903, 23.547], [1.925, 6.853, 18.929], [6.511, 8.469, 20.745], [7.399, 2.727, 22.648], [6.177, 6.119, 21.774], [6.579, 9.334, 15.491], [3.943, 7.664, 21.629], [1.977, 2.524, 22.482], [7.681, 8.816, 18.454], [2.729, 0.595, 22.31], [6.051, 7.931, 23.717], [2.241, 9.513, 15.294], [8.348, 6.687, 19.047], [4.211, 2.677, 20.404], [6.37, 0.316, 21.93], [4.611, 4.147, 22.584], [5.665, 0.12, 18.464], [3.499, 6.592, 24.109], [2.945, 4.209, 21.349], [6.292, 6.575, 18.545], [1.807, 0.65, 16.05], [8.534, 9.318, 23.008], [9.878, 0.852, 22.452], [9.791, 2.488, 19.658], [8.89, 2.448, 24.687], [1.178, 8.774, 18.115], [1.826, 5.686, 22.075], [4.446, 1.338, 23.134], [9.792, 9.5, 18.073], [8.922, 10.004, 16.345], [8.167, 0.976, 23.568], [2.243, 2.465, 15.205], [10.23, 9.307, 21.739], [8.291, 4.103, 23.782], [6.532, 6.852, 15.963], [1.376, 0.782, 20.362], [6.745, 1.932, 20.02], [2.449, 7.719, 22.865], [1.444, 9.65, 22.613], [4.957, 2.134, 18.523], [2.784, 4.069, 16.46], [5.795, 8.587, 17.392], [8.129, 2.043, 17.554], [7.386, 1.547, 14.974], [0.126, 0.725, 14.6], [3.912, 8.178, 18.754], [2.405, 8.492, 13.521], [4.383, 5.264, 15.963], [0.136, 6.083, 19.377], [1.924, 5.907, 17.106], [5.73, 2.24, 14.822], [8.453, 7.99, 15.465], [2.807, 0.748, 17.942], [8.828, 1.395, 16.1], [9.088, 5.813, 15.125], [10.308, 5.377, 16.888], [9.522, 3.207, 15.381], [0.235, 0.845, 17.423], [4.491, 8.419, 14.412], [5.14, 6.435, 14.139], [8.371, 5.066, 20.303], [0.547, 2.794, 13.661]]}, "structure_after_r2SCAN": {"cell_angstrom": [10.5, 10.5, 30.0], "elements": "Si O O Si Si Si Si O O Si Si O Si O O O O O O Si O O Si O O O O Si O Si O Si O O O O O O Si O O O Si O Si O Si Si O Si O Si Si O O Si O O O O O O O Si O Si O O O O O O O O O O Hf O O O O O O Hf Hf O Hf Hf Hf Hf O Hf O O Hf Hf Hf O O O O O O Hf Hf O O O O O O O Hf O O Hf O O O O O Hf O Hf O O O O O O O Hf O Hf O Hf Hf O O O Hf O Hf Hf Lu O O O O Lu O O O Ti Lu O Ti O Lu O O O Lu O Lu", "tags": "111001111100101010001101100110101000101010111000011100101001101101110101111211211211111112111211211121221121112122111221211122121221121121112211111111111111111111111", "positions_angstrom": [[0.626, 0.452, 10.999], [4.834, 4.321, 10.623], [2.877, 3.836, 12.344], [3.596, 3.694, 6.653], [5.059, 10.08, 8.473], [8.776, 4.542, 11.557], [2.248, 5.319, 12.658], [7.585, 0.903, 11.077], [8.615, 10.122, 13.176], [10.183, 10.008, 13.56], [6.963, 6.134, 8.24], [6.933, 4.547, 8.531], [7.529, 10.054, 11.961], [4.485, 0.013, 5.262], [8.716, 4.104, 13.1], [4.47, 0.942, 7.777], [0.602, 9.774, 12.205], [0.477, 1.61, 7.92], [4.698, 9.013, 7.325], [1.615, 8.083, 7.112], [5.298, 3.4, 13.107], [10.395, 5.936, 9.326], [4.222, 6.594, 6.606], [10.325, 4.203, 11.254], [7.825, 3.509, 10.82], [10.227, 4.294, 7.262], [6.672, 10.283, 8.639], [5.413, 9.857, 14.156], [4.104, 1.746, 11.386], [5.058, 1.201, 6.26], [8.507, 6.088, 11.295], [3.952, 9.093, 5.861], [6.113, 9.93, 12.69], [4.401, 7.62, 5.325], [2.312, 8.982, 5.903], [0.42, 6.954, 7.039], [10.388, 8.619, 14.332], [8.428, 6.353, 7.538], [5.418, 3.842, 9.153], [5.656, 6.439, 7.348], [10.104, 0.049, 9.789], [4.059, 3.789, 8.2], [3.534, 0.264, 11.022], [0.234, 1.746, 11.821], [7.381, 2.156, 10.095], [4.502, 2.638, 5.809], [7.608, 0.792, 7.74], [0.862, 3.185, 7.737], [8.03, 2.126, 8.612], [7.294, 7.178, 11.124], [3.182, 6.522, 13.163], [0.806, 4.914, 10.175], [9.959, 5.845, 7.778], [2.048, 3.235, 6.637], [7.86, 8.706, 11.139], [10.395, 0.1, 8.174], [6.743, 6.974, 9.606], [1.39, 3.783, 9.164], [3.802, 5.15, 6.004], [4.445, 9.937, 9.938], [2.085, 0.484, 10.312], [8.996, 0.065, 7.311], [1.239, 4.969, 13.882], [4.327, 3.279, 11.817], [0.916, 9.347, 7.913], [8.438, 4.546, 14.629], [5.854, 2.346, 9.595], [3.351, 9.873, 12.309], [6.688, 1.162, 6.424], [1.764, 5.777, 11.152], [2.917, 7.122, 7.521], [6.33, 6.908, 12.361], [8.938, 7.836, 20.651], [3.272, 5.89, 19.641], [9.012, 10.392, 19.778], [6.544, 0.533, 24.521], [6.065, 5.246, 16.774], [1.386, 8.538, 20.262], [8.474, 6.309, 22.881], [0.698, 3.885, 17.086], [5.148, 2.825, 16.321], [9.738, 4.269, 22.14], [1.265, 3.848, 19.992], [1.184, 2.56, 18.477], [7.894, 3.637, 19.014], [8.16, 5.178, 17.555], [2.512, 10.007, 19.224], [4.872, 7.162, 20.068], [0.024, 2.658, 21.292], [5.072, 6.109, 23.391], [6.872, 4.448, 15.025], [5.363, 2.586, 21.644], [5.883, 4.111, 18.44], [3.384, 9.7, 23.349], [6.888, 10.516, 19.737], [10.099, 6.196, 21.468], [7.411, 7.887, 22.175], [3.68, 10.626, 20.646], [9.255, 7.71, 17.193], [3.065, 3.477, 17.807], [6.456, 5.11, 24.365], [4.773, 0.825, 14.455], [0.176, 7.81, 22.645], [5.304, 10.152, 23.331], [1.802, 7.119, 18.729], [6.339, 8.7, 20.522], [7.218, 2.976, 22.431], [6.01, 6.356, 21.556], [6.501, 9.563, 15.329], [3.754, 7.888, 21.404], [1.796, 2.772, 22.266], [7.515, 9.084, 18.25], [2.548, 0.844, 22.094], [5.87, 8.18, 23.501], [2.36, 9.752, 15.234], [8.178, 6.952, 18.858], [3.997, 2.89, 20.193], [6.19, 0.565, 21.714], [4.43, 4.396, 22.368], [5.464, 0.331, 18.288], [3.318, 6.84, 23.893], [2.765, 4.453, 21.151], [6.132, 6.813, 18.348], [1.701, 0.841, 15.921], [8.353, 9.566, 22.792], [9.697, 1.101, 22.236], [9.634, 2.756, 19.456], [8.709, 2.696, 24.47], [1.038, 9.082, 17.882], [1.645, 5.935, 21.858], [4.264, 1.586, 22.917], [9.644, 9.755, 17.892], [8.844, 10.226, 16.138], [7.986, 1.225, 23.352], [2.116, 2.629, 15.08], [10.05, 9.561, 21.536], [8.11, 4.352, 23.566], [6.458, 7.052, 15.808], [1.236, 1.05, 20.159], [6.582, 2.168, 19.826], [2.268, 7.968, 22.649], [1.263, 9.899, 22.397], [4.797, 2.36, 18.303], [2.532, 4.391, 16.168], [5.648, 8.801, 17.187], [7.938, 2.232, 17.398], [7.405, 1.743, 14.713], [0.097, 0.863, 14.43], [3.732, 8.402, 18.557], [2.361, 8.591, 13.539], [4.288, 5.377, 15.782], [-0.018, 6.347, 19.116], [1.778, 6.243, 16.876], [5.726, 2.386, 14.66], [8.347, 8.232, 15.238], [2.682, 1.031, 17.79], [8.733, 1.624, 15.981], [9.002, 6.029, 14.932], [10.162, 5.696, 16.755], [9.432, 3.412, 15.294], [0.074, 1.14, 17.248], [4.471, 8.528, 14.304], [5.174, 6.531, 14.03], [8.219, 5.323, 20.11], [0.445, 2.94, 13.527]]}, "run_times": ["melt and quench of 2 cells with the learned potential PET-MAD, 64 runs (165 atoms): 2,186 to 5,502 s each on 4 vCPUs (AMD EPYC, Intel Xeon).", "r²SCAN relaxation, 128 runs (165 atoms): 105 to 862 s each on 16 vCPUs (AMD EPYC, Intel Xeon).", "HSE06 single point, 4 runs (165 atoms): 472 to 562 s each on 16 vCPUs (AMD EPYC)."]}